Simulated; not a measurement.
{"material": "amorphous SiO₂/largely crystalline HfO₂ with an oxide layer of 75% Al and 25% Eu", "family": "dipole layers between amorphous silica and largely crystalline hafnia", "design": {"dopant": "Eu", "codopant": "Al", "share": 75}, "added_cations_1e14_per_cm2": {"Al": 5.44, "Eu": 1.81}, "method": "Learned potentials made this structure. NEP89 quenched the two films, and PET-MAD relaxed them, and then, with every mass set to 25 u, melted the middle of the stack at 5000 K, held it at 3200 K for 4.5 ps, cooled it to 1400 K in 9 ps and then to 100 K, and relaxed it. r²SCAN in VASP at 420 eV (PAW, Γ point, dipole correction) then relaxed it for up to 12 steps, towards 0.12 eV/Å. Atoms tagged 0 stayed where the potentials put them, and those tagged 2 moved as one body. A threshold shift is the vacuum step of a blank, which is the same stack with a layer of HfO₂, less this stack's. The learned potential is poor for open 4f shells, so it melted Y in place of Eu, and only the DFT relaxation tells the two apart. There Eu is trivalent, with its 4f electrons held in the core, so their levels are left out of the gap. Our DFT code has no PAW file of Eu, Gd or Yb with 4f in the core, so VASP calculated these cells. The undoped ones are our DFT code's.", "check_against_measurements": "This method missed its check: for six elements, differences between mean shifts were 0.32 V off, where 0.25 was allowed and predicting no change gives 0.44. That supports a large change's direction, and not its size. The other quantities are unchecked. Measured with Al alone, in other stacks: +40 mV for each 10¹⁴/cm² (Suarez-Segovia et al., IEEE Electron Device Letters), and +0.12 V for 0.56 nm of its oxide (Zheng et al., IEEE Transactions on Electron Devices, 2022). No measured shift was compared for Eu.", "limits": "There is no silicon channel, gate metal or fixed charge, and the layer was put at the interface by hand. The potentials have no explicit long-range electrostatics. PET-MAD's energies favour large dipoles more than r²SCAN's do, so it probably exaggerates differences between layers. The slab's free faces can set its gap. The melt's height is fixed by an assumed volume for each oxide, which the added thickness mostly repeats.", "note": "This is one small glass. Its step scatters from glass to glass by 0.6 to 1.2 V, depending on the layer, so only the mean of many is a prediction. A state's shares are of its weight inside VASP's PAW spheres, and another division would give other shares.", "zero_of_the_shifts": "The blank only adds HfO₂ to HfO₂, which should shift nothing, yet its vacuum step lies 0.26 ± 0.05 V from that of the stack with no layer, for an unknown cause. So the zero of these shifts is unsure by about that much, and those from the blank were mostly more negative than the measured ones.", "threshold_shift_of_all_cells_V": {"mean": 0.061, "standard_error": 0.088, "cells": 125, "mean_from_the_stack_with_no_layer": 0.329}, "r2SCAN": {"vacuum_step_hafnia_less_silica_eV": -1.637, "slab_gap_eV": 3.979, "highest_filled_state_shares": {"O": 0.9, "Si": 0.0, "Hf": 0.05, "Al": 0.0, "Eu": 0.05}, "lowest_empty_state_shares": {"O": 0.16, "Si": 0.0, "Hf": 0.84, "Al": 0.0, "Eu": 0.0}, "threshold_shift_V": 0.215, "largest_force_left_eV_per_angstrom": 1.106, "dopants": {"Al": {"effective_coordination_number": 3.87, "oxygen_bond_angstrom": 1.761, "share_of_its_oxygens_on_Si": 0.37, "share_of_its_oxygens_on_Hf": 0.58}, "Eu": {"effective_coordination_number": 4.32, "oxygen_bond_angstrom": 2.256, "share_of_its_oxygens_on_Si": 0.22, "share_of_its_oxygens_on_Hf": 0.89}}, "Si_O_Si_bridges": 43, "oxygens_on_one_Si": 10, "O_O_bonds": 0}, "structure_from_the_learned_potentials": {"cell_angstrom": [10.5, 10.5, 29.0], "elements": "O O Si O O O O O O Si Si O Si Si Si O O O Si O O O Si O O O Si Si O O Si O O O Si O Si O O Si O O O O O Si O Si O Si Si O O Si Si Si O O O O O Si O O O O Si Si O O O O Hf Hf O Hf O O Hf O Hf O O Hf Hf O Hf O Hf O O O O O O Hf O O O O O Hf O Hf O O Hf Hf O O Hf O O O O O O O O O Hf O O O O Hf O O Hf Hf Hf O O Hf O Hf Hf O O O O O Hf O O O O O O Al Al Al O Eu Eu O O Al Al O O O Al O", "tags": "10000100011111010100010000011110100100011101110110011100100100010010101011121212111122212122221111112211112121212221212212112212111122222222112211111111111111111111", "positions_angstrom": [[5.304, 4.406, 10.313], [2.27, 1.735, 8.52], [4.449, 5.534, 6.322], [8.019, 7.15, 5.33], [8.524, 3.012, 6.554], [1.277, 3.816, 10.172], [5.318, 6.712, 5.581], [0.569, 9.319, 8.77], [6.514, 10.289, 7.82], [3.202, 0.86, 9.571], [2.555, 8.445, 12.976], [5.72, 8.689, 9.829], [8.588, 1.741, 11.966], [0.726, 0.485, 12.884], [6.81, 8.898, 8.637], [4.82, 1.092, 9.887], [5.598, 1.404, 5.957], [8.322, 9.034, 9.261], [6.651, 0.181, 6.222], [6.735, 7.722, 7.527], [9.37, 0.597, 7.973], [5.489, 2.454, 12.104], [8.494, 4.187, 7.667], [1.124, 5.967, 8.445], [9.398, 8.479, 7.02], [2.342, 7.92, 7.298], [1.857, 1.486, 6.932], [0.284, 4.702, 9.293], [3.339, 3.925, 12.07], [1.438, 9.58, 12.45], [9.421, 4.822, 11.688], [7.057, 4.287, 8.367], [7.132, 6.832, 14.325], [2.818, 5.676, 6.228], [5.484, 4.293, 8.712], [7.425, 1.236, 10.928], [4.62, 2.615, 6.454], [8.17, 0.663, 5.785], [8.886, 5.684, 7.25], [5.271, 8.716, 11.398], [1.333, 2.086, 12.964], [6.226, 7.562, 12.042], [1.88, 10.378, 6.7], [3.738, 8.353, 11.816], [9.003, 3.26, 11.58], [1.021, 5.688, 13.798], [4.791, 5.529, 7.917], [4.902, 3.963, 11.832], [5.586, 10.218, 11.983], [1.972, 9.331, 7.933], [1.638, 6.504, 6.978], [9.778, 5.538, 10.288], [9.87, 0.71, 11.996], [6.775, 6.272, 12.793], [9.27, 1.555, 6.65], [6.573, 7.714, 5.908], [3.079, 8.968, 14.394], [0.367, 1.914, 6.373], [4.869, 4.063, 5.722], [7.137, 9.767, 14.818], [4.868, 2.918, 8.056], [9.285, 6.987, 6.368], [3.149, 9.836, 8.925], [8.178, 5.671, 12.312], [9.59, 3.572, 8.695], [6.321, 9.27, 5.435], [5.804, 1.133, 11.179], [9.541, 9.507, 8.276], [2.519, 1.287, 10.952], [3.066, 2.214, 6.135], [1.922, 6.922, 13.186], [0.346, 6.641, 5.977], [4.902, 4.371, 19.464], [8.39, 4.41, 19.58], [0.66, 8.017, 19.494], [3.1, 0.747, 22.133], [8.364, 0.594, 18.133], [8.35, 9.839, 21.654], [4.757, 9.819, 19.53], [6.598, 7.434, 23.668], [10.091, 1.807, 18.236], [8.014, 1.774, 13.477], [10.044, 5.683, 20.048], [3.145, 1.925, 18.113], [10.099, 5.995, 22.144], [3.096, 4.621, 23.618], [8.353, 3.33, 23.241], [8.666, 7.565, 16.291], [4.851, 8.582, 23.239], [8.35, 3.124, 17.902], [1.351, 7.111, 21.852], [4.848, 1.866, 21.848], [4.85, 7.113, 21.85], [3.098, 9.871, 23.601], [5.454, 5.527, 17.907], [6.592, 1.746, 18.204], [10.321, 6.287, 14.672], [0.996, 8.087, 16.98], [10.052, 0.328, 19.958], [6.009, 7.644, 16.592], [10.098, 7.433, 23.667], [3.1, 5.994, 22.145], [3.061, 0.588, 19.962], [1.299, 4.38, 19.508], [5.644, 8.148, 19.472], [4.899, 0.54, 17.945], [6.599, 5.997, 22.142], [1.264, 2.547, 15.041], [10.104, 2.18, 23.661], [8.417, 8.384, 18.949], [8.35, 8.585, 23.239], [7.039, 1.968, 16.051], [8.355, 4.589, 21.662], [1.354, 1.865, 21.842], [1.345, 9.836, 21.654], [6.574, 3.141, 19.696], [6.602, 9.877, 23.611], [3.097, 8.885, 18.645], [4.855, 9.838, 21.655], [10.104, 4.623, 23.619], [1.39, 9.783, 19.555], [3.1, 2.177, 23.668], [6.684, 5.702, 20.06], [1.175, 0.424, 17.892], [4.845, 4.587, 21.662], [4.849, 3.33, 23.243], [1.359, 2.982, 17.934], [6.6, 4.624, 23.613], [2.513, 7.004, 18.021], [6.808, 7.049, 18.418], [9.972, 7.177, 18.125], [3.063, 5.839, 19.745], [8.348, 7.114, 21.85], [10.102, 0.746, 22.135], [6.6, 2.183, 23.664], [1.35, 8.58, 23.239], [6.6, 0.748, 22.136], [3.102, 7.431, 23.67], [10.099, 9.875, 23.61], [8.351, 1.865, 21.848], [8.432, 5.768, 18.088], [6.653, 0.34, 19.934], [1.352, 3.329, 23.24], [1.35, 4.585, 21.659], [7.916, 4.657, 15.436], [10.09, 3.12, 19.759], [3.133, 3.289, 19.676], [3.346, 6.466, 16.389], [0.254, 4.876, 12.596], [8.72, 6.154, 15.196], [7.28, 0.906, 14.72], [7.228, 8.263, 15.53], [0.59, 0.424, 14.53], [5.158, 5.755, 15.835], [1.87, 9.788, 15.932], [4.82, 3.032, 17.799], [0.969, 5.676, 17.977], [8.366, 3.18, 16.133], [2.047, 2.912, 11.453], [1.732, 4.451, 14.628], [2.674, 1.6, 16.037], [9.991, 2.47, 16.035], [8.353, 10.029, 19.659], [5.63, 5.08, 12.885]]}, "structure_after_r2SCAN": {"cell_angstrom": [10.5, 10.5, 29.0], "elements": "O O Si O O O O O O Si Si O Si Si Si O O O Si O O O Si O O O Si Si O O Si O O O Si O Si O O Si O O O O O Si O Si O Si Si O O Si Si Si O O O O O Si O O O O Si Si O O O O Hf Hf O Hf O O Hf O Hf O O Hf Hf O Hf O Hf O O O O O O Hf O O O O O Hf O Hf O O Hf Hf O O Hf O O O O O O O O O Hf O O O O Hf O O Hf Hf Hf O O Hf O Hf Hf O O O O O Hf O O O O O O Al Al Al O Eu Eu O O Al Al O O O Al O", "tags": "10000100011111010100010000011110100100011101110110011100100100010010101011121212111122212122221111112211112121212221212212112212111122222222112211111111111111111111", "positions_angstrom": [[5.266, 4.333, 10.314], [2.27, 1.735, 8.52], [4.449, 5.534, 6.322], [8.019, 7.15, 5.33], [8.524, 3.012, 6.554], [1.249, 3.854, 10.186], [5.318, 6.712, 5.581], [0.569, 9.319, 8.77], [6.514, 10.289, 7.82], [3.151, 0.858, 9.59], [2.483, 8.572, 12.877], [5.669, 8.715, 9.763], [8.482, 1.843, 11.919], [0.567, 0.624, 12.892], [6.81, 8.898, 8.637], [4.749, 1.129, 9.882], [5.598, 1.404, 5.957], [8.319, 9.033, 9.265], [6.651, 0.181, 6.222], [6.735, 7.722, 7.527], [9.37, 0.597, 7.973], [5.38, 2.412, 12.153], [8.494, 4.187, 7.667], [1.124, 5.967, 8.445], [9.398, 8.479, 7.02], [2.342, 7.92, 7.298], [1.857, 1.486, 6.932], [0.268, 4.721, 9.282], [3.268, 3.922, 12.08], [1.318, 9.697, 12.535], [9.267, 4.914, 11.596], [7.057, 4.287, 8.367], [7.066, 7.099, 14.06], [2.818, 5.676, 6.228], [5.484, 4.293, 8.712], [7.331, 1.3, 10.891], [4.62, 2.615, 6.454], [8.17, 0.663, 5.785], [8.886, 5.684, 7.25], [5.126, 8.747, 11.284], [1.138, 2.244, 12.926], [5.876, 7.482, 11.931], [1.88, 10.378, 6.7], [3.545, 8.505, 11.627], [8.932, 3.336, 11.492], [0.81, 5.909, 13.742], [4.791, 5.529, 7.917], [4.833, 3.944, 11.846], [5.504, 10.209, 11.92], [1.972, 9.331, 7.933], [1.638, 6.504, 6.978], [9.744, 5.594, 10.215], [9.736, 0.778, 11.959], [6.613, 6.294, 12.7], [9.27, 1.555, 6.65], [6.573, 7.714, 5.908], [3.156, 8.934, 14.297], [0.367, 1.914, 6.373], [4.869, 4.063, 5.722], [6.785, 10.069, 14.666], [4.868, 2.918, 8.056], [9.285, 6.987, 6.368], [3.149, 9.836, 8.925], [7.969, 5.76, 12.044], [9.59, 3.572, 8.695], [6.321, 9.27, 5.435], [5.726, 1.143, 11.163], [9.541, 9.507, 8.276], [2.439, 1.278, 10.969], [3.066, 2.214, 6.135], [1.969, 6.981, 13.153], [0.346, 6.641, 5.977], [4.19, 4.847, 19.15], [7.672, 4.807, 19.292], [0.094, 8.38, 19.408], [2.357, 1.172, 21.877], [7.667, 1.015, 17.876], [7.606, 10.264, 21.398], [4.087, 10.307, 19.307], [5.855, 7.859, 23.411], [9.423, 2.164, 17.951], [7.891, 1.963, 13.417], [9.286, 6.123, 19.788], [2.463, 2.337, 17.932], [9.356, 6.42, 21.888], [2.352, 5.046, 23.362], [7.61, 3.755, 22.984], [8.274, 7.862, 16.093], [4.108, 9.007, 22.982], [7.713, 3.544, 17.56], [0.608, 7.536, 21.596], [4.105, 2.291, 21.591], [4.107, 7.538, 21.593], [2.354, 10.296, 23.345], [4.358, 6.119, 17.532], [5.909, 2.215, 17.869], [10.196, 6.817, 14.47], [0.15, 8.755, 17.056], [9.316, 0.711, 19.707], [5.486, 8.037, 16.173], [9.355, 7.858, 23.411], [2.356, 6.419, 21.888], [2.347, 1.062, 19.746], [0.57, 4.761, 19.242], [4.901, 8.626, 19.108], [4.24, 0.946, 17.681], [5.856, 6.422, 21.885], [0.832, 2.771, 15.008], [9.36, 2.606, 23.404], [7.633, 8.8, 18.706], [7.606, 9.01, 22.983], [6.452, 2.355, 15.719], [7.611, 5.014, 21.405], [0.61, 2.29, 21.586], [0.602, 10.262, 21.398], [5.921, 3.613, 19.363], [5.859, 10.302, 23.354], [2.388, 9.428, 18.489], [4.112, 10.263, 21.399], [9.361, 5.048, 23.362], [0.658, 10.25, 19.319], [2.356, 2.602, 23.411], [5.868, 6.121, 19.75], [0.584, 0.952, 17.722], [4.102, 5.012, 21.405], [4.106, 3.755, 22.986], [0.724, 3.445, 17.577], [5.857, 5.049, 23.356], [1.653, 7.554, 18.22], [5.969, 7.401, 18.079], [9.2, 7.629, 18.006], [2.336, 6.285, 19.662], [7.605, 7.539, 21.594], [9.358, 1.171, 21.878], [5.856, 2.608, 23.407], [0.607, 9.006, 22.982], [5.856, 1.173, 21.879], [2.359, 7.856, 23.414], [9.356, 10.3, 23.353], [7.608, 2.29, 21.591], [7.622, 6.194, 17.853], [5.942, 0.819, 19.688], [0.609, 3.754, 22.984], [0.607, 5.01, 21.403], [8.096, 4.897, 14.962], [9.407, 3.539, 19.45], [2.409, 3.779, 19.422], [2.352, 7.73, 16.386], [0.027, 5.046, 12.608], [8.583, 6.514, 14.965], [6.814, 1.203, 14.49], [6.879, 8.496, 15.226], [0.408, 0.604, 14.515], [3.827, 6.797, 15.362], [1.714, 9.824, 15.91], [4.158, 3.436, 17.636], [0.277, 6.145, 17.782], [7.906, 3.45, 15.789], [1.989, 2.924, 11.448], [1.505, 4.731, 14.667], [2.282, 1.931, 15.916], [9.453, 2.563, 15.851], [7.601, 10.462, 19.393], [5.534, 5.074, 12.855]]}, "run_times": ["melt and quench of 2 cells with the learned potential PET-MAD, 64 runs (164 atoms): 3,118 to 6,490 s each on 4 vCPUs (AMD EPYC).", "r²SCAN relaxation in VASP, 128 runs (164 atoms): 824 to 10,440 s each on 16 vCPUs (AMD EPYC, Intel Xeon).", "HSE06 single point in VASP, 4 runs (164 atoms): 1,146 to 2,116 s each on 16 vCPUs (AMD EPYC)."]}